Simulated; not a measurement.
{"formula": "La5Ta2O12", "space_group": "C2/m", "property": "Bader charges", "method": {"name": "r²SCAN, with Bader's analysis of the density", "program": "our DFT code", "known_error": "In our tests on over 100 crystals, our DFT code's and VASP's mean charges of an element differed by 0.01 e in the median, and by about 0.3 e at most, in perchlorates, where our DFT code's match a calculation with all the electrons."}, "notes": ["Sites are numbered by element in the order of the structure's list, and are given only where an element's atoms differ by 0.05 e or more.", "A Bader charge is not an oxidation state: in a salt it's usually smaller, and in an alloy it also counts how the atoms share the space.", "Our own script averages the atoms' charges, and gives any maximum of the density on a bond between two like atoms of a non-metal or metalloid to those atoms.", "The values leave out spin–orbit coupling.", "The remaining notes are on the crystal's structure and ground state.", "r²SCAN can choose the wrong magnetic order, or give one to a crystal that really has none."], "caution": "The crystal's structure or ground state is in some doubt; see the notes after the results.", "values": {"mean_charges_e": {"La": 2.16, "Ta": 2.75, "O": -1.36}, "charges_of_unlike_sites_e": {"La1": 2.2, "La2": 2.13, "La3": 2.17, "O1": -1.33, "O2": -1.36, "O3": -1.39, "O4": -1.34}, "mean_basin_volumes_Å3": {"La": 19.0, "Ta": 9.8, "O": 15.2}}, "structure": {"cell": {"a": 12.988, "b": 6.112, "c": 7.846, "beta": 107.43}, "sites": [["La", "2a", 0, 0, 0], ["La", "4i", 0.3072, 0, 0.1406], ["La", "4i", 0.3077, 0, 0.6685], ["Ta", "4h", 0, 0.2348, 0.5], ["O", "4i", 0.0014, 0, 0.6844], ["O", "4i", 0.499, 0, 0.6717], ["O", "8j", 0.156, 0.2494, 0.0788], ["O", "8j", 0.1576, 0.2606, 0.5777]], "relaxed_in": "r²SCAN", "starting_structure": "a calculated one from the Alexandria database"}, "ground_state": {"method": "r²SCAN", "program": "our DFT code", "energy_above_hull_meV_per_atom": 38, "magnetic_order": "antiferromagnetic"}, "notes_on_the_results": {"notes": ["The remaining notes are on the crystal's structure and ground state.", "Where a spin is spread over several atoms, as here, the gap in r²SCAN was typically about half of HSE06's in our tests."]}, "run_times": {"this_property": ["Our DFT code, r²SCAN single point with Bader charges (38 atoms, 72 k-points, spin-polarised): 2.3 min on 16 vCPUs (AMD EPYC)."]}}